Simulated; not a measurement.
{"formula": "Ti2Co3Ga", "space_group": "P-3m1", "property": "surface energy and work function", "of": {"face": "(0 0 0 1)", "terminations": ["Ga, with Co at 0.84 Å beneath it as cut", "Co, with Ti at 0.72 Å beneath it as cut"]}, "method": {"name": "r²SCAN on a slab", "program": "dft", "known_error": "In our r²SCAN tests on four faces of Fe and Ni, work functions were 0.25 to 1.0 eV too low, and Fe's mean surface energy matched measurement; other magnets' are untested."}, "notes": ["The surface stress is rough: in our test on one face of a metal, it went from 0.8 to 1.9 N/m with the mesh and the thickness.", "The moments are sizes, for each element's outermost atoms, however deep those lie. Each is within a sphere whose radius is about 0.4 of its atom's shortest bond, so a change in that bond at the face changes the value by that alone.", "The slab's two sides differ, so its energy and stress are their means, and any pair of numbers is in the order of the terminations.", "The slab is bare and stoichiometric. A learned potential (PET-OMat) chose its cut and starting positions, from which r²SCAN relaxed it, with its middle held. A reconstruction may have been missed, and no other thickness was tried.", "The remaining notes are on the crystal's structure and ground state.", "r²SCAN puts the magnetic metals Cr, Fe and Co too low in energy beside many of their compounds, so one that has been made can seem unstable, most of all where that element is among its competing phases.", "r²SCAN can give a metal moments that are too large, or that the real one lacks, and can choose the wrong order."], "caution": "Some of these results are doubtful; see the notes after them.", "structure": {"cell": {"a": 4.135, "c": 10.197}, "sites": [["Ti", "1a", 0, 0, 0], ["Ti", "1b", 0, 0, 0.5], ["Ti", "2d", "1/3", "2/3", 0.1771], ["Co", "2c", 0, 0, 0.248], ["Co", "2d", "1/3", "2/3", 0.4185], ["Co", "2d", "1/3", "2/3", 0.9188], ["Ga", "2d", "1/3", "2/3", 0.6641]], "relaxed_in": "r²SCAN", "starting_structure": "a calculated one from the Alexandria database", "slab": {"atoms": 12, "thickness_A": 10.2, "surface_cell": {"a": 4.13, "b": 4.13, "gamma": 120.0}}}, "values": {"mean_surface_energy_J_per_m2": 2.71, "work_function_eV": [4.91, 4.05], "mean_tensile_surface_stress_averaged_over_directions_N_per_m": 1.0, "outer_atoms_move_out_from_slab_middle_A": [{"Ga": -0.14}, {"Co": -0.17}], "moment_within_spheres_of_topmost_atoms_μB": [{"Co": 0.73, "Ti": 0.03}, {"Co": 1.31, "Ti": 0.21}], "their_moment_within_spheres_in_the_crystal_μB": [{"Co": 0.96, "Ti": 0.31}, {"Co": 1.06, "Ti": 0.3}]}, "ground_state": {"method": "r²SCAN", "program": "dft", "energy_above_hull_meV_per_atom": 8, "magnetic_order": "ferromagnetic"}, "notes_on_the_results": {"notes": ["Those differ slightly, which adds to the error of any difference between the runs, and can by itself fail a check.", "The slab was started in the crystal's magnetic order, and no other was tried, but the spins of some Co atoms near a face turned over.", "The final run, on a finer mesh than the relaxation's, leaves forces of up to 0.15 eV/Å, so the moves are rough.", "The cut breaks 27.0 Co–Ga (2.55 to 2.60 Å), 20.3 Co–Co (2.95 Å), 20.3 Ti–Ga (2.88 Å) and 13.5 Ti–Co (2.46 to 2.57 Å) bonds per nm², for the two new faces together.", "Another cut of this face gives 2.59 J/m², as the mean of its two sides."]}, "run_times": {"this_property": ["The learned potential PET-OMat, first guess at the structure, which DFT may not use (12 atoms): 8 s on 4 vCPUs (AMD EPYC).", "The learned potential PET-OMat, screening and relaxations of candidate slabs, 3 runs (at most 96 atoms): from 33 s (1 face) to 2.6 min (13 faces) on 16 vCPUs (AMD EPYC), summing to 3.7 min.", "r²SCAN relaxation in a fixed cell, 3 runs (spin-polarised, cell with vacuum): from 3.0 min (36 atoms, 36 k-points, 6 steps) to 4.4 min (60 atoms, 24 k-points, 7 steps) on 16 vCPUs (Intel Xeon), summing to 11 min.", "r²SCAN single point, 8 runs (spin-polarised): from 13 s (12 atoms, 1,372 k-points) to 4.9 min (60 atoms, 48 k-points, cell with vacuum) on 16 vCPUs, summing to 16 min.", "r²SCAN relaxation in a fixed cell, with its SCF unconverged (12 atoms, 81 k-points, spin-polarised, cell with vacuum): 2.6 min on 16 vCPUs (Intel Xeon).", "r²SCAN relaxation in a fixed cell (12 atoms, 81 k-points, spin-polarised, cell with vacuum, 6 steps): 3.7 min on 16 vCPUs (AMD EPYC).", "Together these used 10 vCPU-hours.", "These runs were for 4 cuts of its faces together."]}}